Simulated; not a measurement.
{"formula": "La2Rh4Zn3", "space_group": "Cmce", "property": "orbital make-up of the electronic states", "method": {"name": "r²SCAN, with Löwdin's projections of the states", "program": "our DFT code", "known_error": "In our tests on 61 crystals, our DFT code and VASP agreed within 0.05 eV on a centre and 1 point on a share nine times in ten, but another choice of orbitals often changes a share by 10 to 60% of itself, and typically moves a centre by 0.1 eV, or by 0.3 for an early metal's d and 0.7 for a metal's p."}, "notes": ["Our DFT code projects the states on free atoms' orbitals, made orthogonal by Löwdin's method, and our own script averages over energy, so counts and shares are approximate.", "A shell's centre is the mean energy of the middle 80% of its filled states, over all its element's atoms, and its marks are the means around their 10% and 90% points. Its count includes its share of the bonds, so a formally empty shell has one too.", "In our tests against measurement (in arXiv:1505.05245 and arXiv:2007.11150), r²SCAN put the d states of Zn and Cd 1.6 to 3.2 eV too high.", "Energies are from the Fermi level, and states are counted down to −12 eV, or −17 for La 5d and Zn 3d. A shell may have gaps between its marks, so its centre is a mean and needn't be a level. Weight in a distant band can pull a mark far out, and the centre too.", "Densities of states are of both spins, and are converged to about 5%, except beside narrow peaks and in dips. Those at the Fermi level are averaged over about 0.1 eV, so beside a steep edge they take in its tail.", "The rest of the states lies in shells that aren't named, such as most elements' outer s, or in no orbital, as between the atoms. Most metals' empty p shells aren't projected on, so their neighbours' counts and shares take in part of that weight.", "The d shell of La is wide enough to take in part of the neighbours' states, so its weight in the filled states and at the Fermi level can be too high.", "The f shell of La is empty in the free atom, so its count is mixed in from other states, and its weight in the filled states and at the Fermi level depends much on the projection."], "structure": {"cell": {"a": 5.669, "b": 15.915, "c": 7.144}, "sites": [["La", "8f", 0, 0.1051, 0.4163], ["Rh", "8e", 0.25, 0.4279, 0.25], ["Rh", "8f", 0, 0.1704, 0.0169], ["Zn", "4a", 0, 0, 0], ["Zn", "8e", 0.25, 0.266, 0.25]], "relaxed_in": "r²SCAN", "starting_structure": "a calculated one from the Open Quantum Materials Database"}, "values": {"filled_shells": {"La 5d": {"electrons_per_atom": 2.4, "centre_eV": -2.59, "lower_mark_eV": -5.5, "upper_mark_eV": -0.7}, "La 4f": {"electrons_per_atom": 0.3, "centre_eV": -1.66, "lower_mark_eV": -3.7, "upper_mark_eV": -0.5}, "Rh 4d": {"electrons_per_atom": 8.6, "centre_eV": -2.05, "lower_mark_eV": -3.8, "upper_mark_eV": -0.8}, "Zn 3d": {"electrons_per_atom": 10.0, "centre_eV": -7.01, "lower_mark_eV": -7.2, "upper_mark_eV": -6.7}}, "states_at_the_fermi_level_per_eV_per_atom": 0.39, "mean_states_per_eV_per_atom_in_ranges_from_the_fermi_level": {"−1.5 to 0 eV": 1.09, "−0.3 to 0 eV": 0.39, "0 to 0.3 eV": 0.36, "0 to 1.5 eV": 0.44}, "shares_at_the_fermi_level_percent": {"Rh 4d": 44, "La 5d": 23, "La 4f": 3, "Zn 3d": 1, "the rest": 30}, "states_at_the_fermi_level_per_eV_per_atom_of_its_element": {"La 5d": 0.4, "La 4f": 0.045, "Rh 4d": 0.39, "Zn 3d": 0.01}}, "ground_state": {"method": "r²SCAN", "program": "our DFT code", "energy_above_hull_meV_per_atom": 42, "magnetic_order": "none"}, "notes_on_the_results": {"notes": ["Within 1.5 eV of the Fermi level the density of states, per eV and atom and averaged over about 0.1 eV, is highest (1.86) at −1.05 eV. Within 1.5 eV of the Fermi level it is lowest (0.31) at +0.25 eV."]}, "run_times": {"this_property": ["Our DFT code, r²SCAN single point with density of states (18 atoms, 245 k-points, 1,296-point k-mesh for the density of states): 85 s on 16 vCPUs (AMD EPYC)."]}}